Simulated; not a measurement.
{"formula": "CaNi2Zn3", "space_group": "P6/mmm", "property": "plasma frequency and Fermi velocity", "method": {"name": "r²SCAN", "program": "The DFT code and BoltzTraP2 26.3.1", "known_error": "In our tests on 28 metals, its plasma frequencies missed the measured ones by 13% in the median and were mostly too high, most of all in the magnets Fe and FeSn, at 1.7 and 2.6 times the measured."}, "notes": ["BoltzTraP2 interpolated the bands from 189 irreducible k-points. The sums over the Fermi surface are at 300 K, without spin–orbit coupling. The plasma frequency is Drude's, unscreened. All electrons are taken to have one mean free path λ, which isn't calculated. Correlations that make electrons heavier are left out.", "The remaining notes are on the crystal's structure and ground state.", "A crystal with this formula and space group has been made, but this one began from another, predicted structure, and needn't have the same arrangement of atoms."], "caution": "The crystal's structure or ground state is in some doubt; see the notes after the results.", "structure": {"cell": {"a": 5.219, "c": 3.912}, "sites": [["Ca", "1a", 0, 0, 0], ["Ni", "2c", "1/3", "2/3", 0], ["Zn", "3g", 0.5, 0, 0.5]], "relaxed_in": "r²SCAN", "starting_structure": "a calculated one from the Open Quantum Materials Database"}, "values": {"plasma_frequency_eV": 5.51, "rms_fermi_velocity_1e5_m_per_s": 6.21, "resistivity_times_mean_free_path_1e-16_ohm_m2": 10.8, "lowest_plasma_frequency_eV": 4.48, "highest_plasma_frequency_eV": 7.14, "resistivity_times_mean_free_path_along_best_axis_1e-16_ohm_m2": 7.33, "resistivity_times_mean_free_path_along_worst_axis_1e-16_ohm_m2": 14.2}, "ground_state": {"method": "r²SCAN", "program": "dft", "energy_above_hull_meV_per_atom": 19, "magnetic_order": "none"}, "notes_on_the_results": {"notes": ["The plasma frequency is 4.48 eV in the ab plane and 7.14 along c, with a root mean square of 5.51. On their own k-mesh, these sums have 0.46 states per eV and atom at the Fermi level.", "The resistivity times λ is 14.2 × 10⁻¹⁶ Ω m² in the ab plane and 7.33 along c, with a harmonic mean of 10.8.", "The remaining notes are on the crystal's structure and ground state.", "The crystal lies 19 meV per atom above another structure of this formula, one from the Materials Project in space group P6/mmm too but with its atoms arranged differently."]}, "run_times": {"this_property": ["r²SCAN single point with band energies, 3 runs (6 atoms, 640 k-points): from 12 s (bands at 84 k-points) to 17 s (bands at 320 k-points) on 4 vCPUs, summing to 41 s.", "BoltzTraP2, band interpolation and Boltzmann transport, 2 runs (6 atoms, 4 bands): 8 s (84 irreducible k-points) and 8 s (189 irreducible k-points) on 4 vCPUs (AMD EPYC).", "Together these used 3.8 vCPU-minutes."]}}